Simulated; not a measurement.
{"formula": "YB3O6", "space_group": "Ibam", "property": "point defect", "of": {"defect": "O vacancy", "site": ["O", "16k", 0.1529, 0.3997, 0.1519]}, "method": {"name": "r²SCAN supercell at one k-point, searched from several starting structures in PBEsol, corrected for its size, and set against HSE06's band edges", "program": "VASP 6.6.1, with our DFT code for the band edges and the permittivity, and pydefect 0.10.1 for the correction", "known_error": "Seven anion vacancies' levels were 0.6 eV from measured ones on average; formation energies were 0.5 eV off for Schottky and Frenkel pairs, nearly all in halides, and a like calculation of neutral oxygen vacancies was 0.8 eV off."}, "notes": ["The remaining notes are on the crystal's structure and ground state.", "The gap in r²SCAN is typically 20 to 30% too narrow, by our tests."], "caution": "Some of these results are doubtful; see the notes after them.", "values": {"host_band_gap_eV": 6.93, "stable_charges": [2, 0, -1, -2], "transition_levels": [{"charges": "+2/0", "above_valence_band_eV": 3.42, "below_conduction_band_eV": 3.51}, {"charges": "0/-1", "above_valence_band_eV": 5.99, "below_conduction_band_eV": 0.94}, {"charges": "-1/-2", "above_valence_band_eV": 6.36, "below_conduction_band_eV": 0.57}], "formation_energy_with_fermi_level_at_valence_band_top_eV": {"+2": -5.04, "+1": -0.73, "0": 1.79, "-1": 7.78, "-2": 14.13}, "formation_energy_with_fermi_level_in_mid_gap_eV": 1.79, "growth_for_these_energies": {"favours_the_defect": "most", "chemical_potentials_from_elements_at_0_K_eV": {"O": -4.13}, "in_equilibrium_with": ["solid YBO₃ from the Materials Project", "solid YB₅O₉ from the Materials Project", "solid B₆O from the Materials Project"]}, "opposite_growth": {"chemical_potentials_from_elements_at_0_K_eV": {"O": -1.1}, "in_equilibrium_with": ["O₂ gas at 1000 K and 1 bar"], "adds_to_formation_energy_eV": 3.04}, "unpaired_electrons": {"+2": 0, "0": 0, "-1": 1, "-2": 0}, "capture_of_a_carrier": {"charge_before": -1, "captures": "hole", "zero_phonon_line_eV": 5.99, "relaxation_energy_eV": 1.97, "mean_phonon_energy_meV": 87, "huang_rhys_factor": null, "classical_barrier_to_nonradiative_capture_eV": 2.04, "emission_peak_if_radiative_eV": 4.01, "emission_width_at_300_K_eV": 1.01}}, "structure": {"cell": {"a": 6.062, "b": 8.327, "c": 7.759}, "sites": [["Y", "4a", 0, 0, 0.25], ["B", "4b", 0.5, 0, 0.25], ["B", "8j", 0.1199, 0.3142, 0], ["O", "8j", 0.0664, 0.1588, 0], ["O", "16k", 0.1529, 0.3997, 0.1519]], "relaxed_in": "r²SCAN", "starting_structure": "a calculated one from the Materials Project"}, "ground_state": {"method": "r²SCAN", "program": "our DFT code", "energy_above_hull_meV_per_atom": 0, "magnetic_order": "none"}, "notes_on_the_results": {"notes": ["Charges from +2 to −2 were calculated, in a supercell of 80 atoms whose images lie 9.8 Å apart. There, at one mean-value k-point, away from Γ, VASP relaxed 15 defect structures with PBEsol, and then, with r²SCAN, the best at each charge that the defect held. A relaxation stops, often at its first step in the second functional, once it is predicted to gain under 4 meV more in the first or 8 meV in the second, and that gain is counted. One that runs out of steps may have up to 50 meV left. The size correction (after Kumagai and Oba) uses a static permittivity of 7.4 to 8.9 by axis. Of three sites it is on the one that is lowest at a charge of +2, by 0.01 and 0.02 eV in PBEsol. Its other charges were started only there, and on another site its levels may differ.", "Aligned by the mean electrostatic potential, HSE06's valence-band top lies 0.90 eV below r²SCAN's, and its conduction-band bottom 0.40 eV above r²SCAN's, whose gap is 5.63 eV with the supercell's settings. Unless it is said below, a deep level stays put while those edges move, so its depth changes by that edge's shift.", "The level (+2/0) takes more than one electron at once (negative U), and there the charge +1 lies 0.90 eV higher.", "At a charge of +2, its 2 nearest B (at first 1.39 to 1.46 Å away) move about 0.4 Å outwards. At a charge of 0, its 2 nearest B (at first 1.39 to 1.46 Å away) move about 0.25 Å inwards. At a charge of −1, with one unpaired electron and 50% of the atoms' spin on one B, its 2 nearest B (at first 1.39 to 1.46 Å away) move by 0.2 to 0.4 Å inwards. At a charge of −2, its 2 nearest B (at first 1.39 to 1.46 Å away) move by 0.2 to 0.5 Å inwards.", "At a charge of −1 the defect can capture a hole from the valence-band top, which frees 5.99 eV. The atoms then move, by 4.5 amu^½ Å in mass-weighted distance, and give 1.97 eV to phonons, so the emission peaks at 4.01 eV. Of that relaxation, 0.44 eV is the correction for the cell's size, mostly for the ions' polarisation beyond it. The motion and its forces are only those within the cell. By the forces that set off that motion, the phonons' mean energy is 87 meV, and so the Huang–Rhys factor is 23. That makes the band 0.98 eV wide at half its height in the cold, and 1.01 eV at 300 K. The two states' parabolas cross 2.0 eV up, which is the classical barrier to capture without light. Any error in HSE06's gap passes into these energies. Stiff modes rule the phonons' mean energy, and far softer ones the atoms' motion, so that Huang–Rhys factor can't be trusted. The hole is taken from its band's edge, though by this method it first traps itself in this crystal, by 0.52 eV, which would lower the zero-phonon line by as much. In our tests in GaN, this method's emission peaks were 0.15 to 0.9 eV too low.", "O₂ is taken as no richer than at 1000 K and 1 bar, and all else is at 0 K. With the Fermi level less than 2.52 eV above the valence-band top its energy is below zero, so it would form until it had pushed the Fermi level back.", "HSE06 often makes so wide a gap too narrow, by a few tenths of an eV or, in the widest, by over 2 eV, so levels may lie further from one edge or both than is given, and one just inside the true gap may be missed. The edges' error also passes into the formation energies of charged states, and of those with a shallow or localised carrier.", "Another form of this crystal is 1 meV per atom lower, so this one may be unstable to a distortion that this supercell can't hold.", "The remaining notes are on the crystal's structure and ground state.", "The crystal's relaxation began in space group C2/c with 20 atoms in the primitive cell, and ended within 0.03 Å of the higher symmetry of space group Ibam."]}, "run_times": {"this_property": ["Our DFT code, r²SCAN single point (20 atoms, 45 k-points): 13 s on 4 vCPUs (Intel Xeon).", "Our DFT code, r²SCAN single point (20 atoms, 6×6×6 k-mesh): 7 s on 16 vCPUs (AMD EPYC).", "Our DFT code, HSE06 single point with band energies (20 atoms, 3×3×3 k-mesh, bands at 1 k-point): 21 s on 16 vCPUs (AMD EPYC).", "Our DFT code, r²SCAN single point with band energies (20 atoms, 100 k-points, bands at 4 k-points): 10 s on 4 vCPUs (Intel Xeon).", "Our DFT code, r²SCAN DFPT Γ-point phonons, permittivity and Born charges with their ground state (20 atoms, 45 k-points, further k-points of its own for the field's response): 19 s on 16 vCPUs (AMD EPYC).", "pydefect, finite-size charge corrections, 17 runs: 2 to 3 s each on 4 vCPUs (AMD EPYC), summing to 37 s.", "Its runs, timed or not, include those on the perfect crystal, and any on an element, but not those behind its hull of competing phases."]}}